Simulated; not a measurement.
{"formula": "Sr3Bi2Se6", "space_group": "R-3m", "property": "band gap", "method": {"name": "HSE06, without phonons or spin–orbit coupling, but for the values that name the coupling", "program": "dft", "known_error": "In our tests on 56 compounds of Tl, Pb or Bi, HSE06 without spin–orbit coupling missed the measured gap by 0.5 eV on average, and was usually too wide."}, "notes": ["The change that spin–orbit coupling makes to the gap is from HSE06 made self-consistent with it.", "The gap with the coupling is the one to compare with measurement.", "In our tests on 16 gaps under 4 eV, HSE06 with the coupling was 0.2 eV narrower than measured on average, and it can be 1 eV narrower in an ionic crystal.", "The remaining notes are on the crystal's structure and ground state.", "The ground state's two gaps alone don't show whether spin–orbit coupling has inverted the bands."], "structure": {"cell": {"a": 4.297, "c": 61.436}, "sites": [["Sr", "3a", 0, 0, 0], ["Sr", "6c", 0, 0, 0.2734], ["Bi", "6c", 0, 0, 0.4541], ["Se", "6c", 0, 0, 0.0896], ["Se", "6c", 0, 0, 0.1888], ["Se", "6c", 0, 0, 0.3633]], "relaxed_in": "r²SCAN+rVV10", "starting_structure": "a calculated one, made by putting other elements into a structure from the Materials Project or the Crystallography Open Database and relaxing it with the learned potential PET-OMat"}, "values": {"band_gap_eV": 1.24, "gap_type": "direct", "valence_top_at": "Γ", "conduction_bottom_at": "Γ", "least_direct_gap_eV": 1.24, "band_gap_with_spin_orbit_eV": 0.6, "least_direct_gap_with_spin_orbit_eV": 0.6}, "ground_state": {"method": "r²SCAN+rVV10", "program": "dft", "energy_above_hull_meV_per_atom": 32, "band_gap_eV": 0.96, "band_gap_with_spin_orbit_eV": 0.39, "magnetic_order": "none"}, "run_times": {"this_property": ["HSE06 single point with band energies, 2 runs (11 atoms, bands at 1 k-point): 13 s (25 k-points) and 37 s (49 k-points) on 16 vCPUs.", "HSE06+SOC single point (11 atoms, 49 k-points): 2.9 min on 16 vCPUs (AMD EPYC).", "Together these used 59 vCPU-minutes."]}}